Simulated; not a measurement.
{"formula": "BaSn2F11", "space_group": "Cmmm", "property": "magnetocrystalline anisotropy and orbital moments", "method": {"name": "r²SCAN with spin–orbit coupling, by second variation with a local stand-in for r²SCAN's exchange–correlation kernel in the spins' response", "program": "dft", "known_error": "Our tests hardly cover such a crystal, and so don't give its error."}, "notes": ["These values belong to the calculated collinear order, which may well not be the real one, and another order would have others.", "Orbital moments are means over a site's atoms, within atomic spheres, in second variation, and positive where parallel to the atom's spin.", "The finest k-mesh has 216 points, with 281 empty bands and a smearing of 0.05 eV.", "The anisotropy is for 0 K, and includes the dipolar energy. We haven't tested the orbital moments against measurements.", "An element's sites are numbered as they come in the structure.", "The remaining notes are on the crystal's structure and ground state.", "Where the moments lie on non-metals, the gap in r²SCAN can be far narrower than a hybrid functional's.", "r²SCAN can choose the wrong magnetic order, or give one to a crystal that really has none."], "caution": "Some of these results are doubtful; see the notes after them.", "values": {"anisotropy_constant_MJ_per_m3": 0.03, "anisotropy_energy_meV_per_magnetic_atom": 0.05, "easy_axis": "b", "direction_is_clear_of_the_known_error": false, "orbital_moments_μB": {"spins along b": {"F1": 0.0}, "spins along c": {"F1": 0.011}}}, "structure": {"cell": {"a": 7.845, "b": 11.577, "c": 5.826}, "sites": [["Ba", "2a", 0, 0, 0], ["Sn", "4f", 0.25, 0.25, 0.5], ["F", "2c", 0.5, 0, 0.5], ["F", "4j", 0, 0.3054, 0.5], ["F", "16r", 0.1906, 0.1382, 0.2654]], "relaxed_in": "r²SCAN", "starting_structure": "a calculated one from the Alexandria database"}, "ground_state": {"method": "r²SCAN", "program": "dft", "energy_above_hull_meV_per_atom": 51, "magnetic_order": "ferromagnetic", "kind_of_order_is_decided_in_this_method": false}, "notes_on_the_results": {"notes": ["These values may be far off, even in sign, since it is an insulator in which F's moment isn't that of a d shell.", "Spin–orbit coupling is added to the collinear state by second variation. In r²SCAN the spin moments within atomic spheres are F1 0.87, F2 0.05 μB. Without spin–orbit coupling, and on a rough k-mesh, the gap is about 2.4 eV.", "The easiest direction comes out as b. Spins along c cost 0.050 meV per magnetic atom more, and along a, the hardest, 0.050. The barrier between the first two is K = 0.0300 MJ/m³. K is less than semilocal functionals usually miss by in an insulator, so which direction is easier isn't settled.", "In meV per magnetic atom, the energy along c less that along b is made of +0.048 from spin–orbit coupling in second variation and +0.001 from the dipolar fields of every atom's moment, an anion's too (without a sample's shape). Half the change in each element's spin–orbit energy is Ba +0.000, Sn +0.000, F +0.048. That splits what two elements cause together equally between them, and would add up to the first part if second order were exact.", "The remaining notes are on the crystal's structure and ground state.", "The crystal's relaxation moved far from the starting structure.", "The crystal's relaxation began in space group Ibam with 28 atoms in the primitive cell, and ended within 0.03 Å of the higher symmetry of space group Cmmm.", "The magnetic order is undecided, since the lowest states are too close to rank with confidence."]}, "run_times": {"this_property": ["r²SCAN single point with force-theorem magnetic anisotropy, 2 runs (28 atoms, 3×3×3 k-mesh, spin-polarised): 71 s and 3.0 min (6×6×6 k-mesh for the non-self-consistent bands) on 16 vCPUs (AMD EPYC).", "pymatgen, Ewald sums of magnetic dipoles: 1 s on 4 vCPUs (AMD EPYC).", "Together these used 67 vCPU-minutes."]}}